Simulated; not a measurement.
{"formula": "CdSnAs2", "space_group": "P-4m2", "property": "surface energy and work function", "of": {"face": "(1 0 0)", "terminations": ["SnAs, with CdAs at 2.13 Å beneath it as cut", "CdAs, with SnAs at 2.13 Å beneath it as cut"]}, "method": {"name": "r²SCAN+rVV10 on a slab", "program": "dft", "known_error": "In our r²SCAN tests, work functions were 0.2 eV too low on average and up to 0.7 (37 faces of 16 crystals), and five elements' mean surface energies within 21% of measurement; compounds' are untested."}, "notes": ["The surface stress is rough: in our test on one face of a metal, it went from 0.8 to 1.9 N/m with the mesh and the thickness.", "The cut breaks 3.8 Cd–As (2.62 Å) and 3.8 Sn–As (2.63 Å) bonds per nm², for the two new faces together.", "The slab's two sides differ, so its energy and stress are their means, and any pair of numbers is in the order of the terminations.", "The slab is bare and stoichiometric. A learned potential (PET-OMat) chose its cut and starting positions, from which r²SCAN+rVV10 relaxed it, with its middle held. A reconstruction may have been missed, and no other thickness was tried.", "The values leave out spin–orbit coupling."], "caution": "Some of these results are doubtful; see the notes after them.", "structure": {"cell": {"a": 4.254, "c": 6.175}, "sites": [["Cd", "1a", 0, 0, 0], ["Sn", "1c", 0.5, 0.5, 0.5], ["As", "2g", 0, 0.5, 0.2482]], "relaxed_in": "r²SCAN+rVV10", "starting_structure": "a calculated one from the Materials Project", "slab": {"atoms": 16, "thickness_A": 17.0, "surface_cell": {"a": 4.25, "b": 6.17, "gamma": 90.0}}}, "values": {"mean_surface_energy_J_per_m2": 0.75, "work_function_eV": [4.37, 5.22], "mean_tensile_surface_stress_averaged_over_directions_N_per_m": 0.7, "outer_atoms_move_out_from_slab_middle_A": [{"Sn": -0.58, "As": 0.4}, {"Cd": -0.45, "As": 0.18}]}, "ground_state": {"method": "r²SCAN+rVV10", "program": "dft", "energy_above_hull_meV_per_atom": 24, "magnetic_order": "none"}, "notes_on_the_results": {"notes": ["Another cut of this face, which the learned potential puts about as low or lower, wasn't calculated to the end or failed a check.", "The remaining notes are on the crystal's structure and ground state.", "The crystal lies 24 meV per atom above another structure of this formula, one from the Materials Project in space group I-42d.", "The ground state's bands, in r²SCAN+rVV10, touch or overlap only slightly, and that functional can close a real gap."]}, "run_times": {"this_property": ["The learned potential PET-OMat, first guess at the structure, which DFT may not use (4 atoms): 8 s on 4 vCPUs (AMD EPYC).", "The learned potential PET-OMat, screening and relaxations of candidate slabs, 3 runs (at most 112 atoms): from 29 s (1 face) to 2.2 min (12 faces) on 16 vCPUs, summing to 3.7 min.", "r²SCAN+rVV10 relaxation in a fixed cell, 5 runs (cell with vacuum): from 32 s (24 atoms, 36 k-points, 4 steps) to 2.3 min (32 atoms, 27 k-points, 8 steps) on 16 vCPUs (Intel Xeon), summing to 6.8 min.", "r²SCAN+rVV10 single point, 8 runs: from 10 s (8 atoms, 891 k-points) to 1.9 min (32 atoms, 52 k-points, cell with vacuum) on 16 vCPUs (Intel Xeon), summing to 6.8 min.", "r²SCAN+rVV10 single point, 2 runs (4 atoms): 68 s (1,872 k-points) and 1.8 min (1,976 k-points) on 4 vCPUs (Intel Xeon).", "r²SCAN+rVV10 single point with band energies (24 atoms, 81 k-points, bands at 10 k-points, cell with vacuum): 58 s on 16 vCPUs (Intel Xeon).", "Together these used 5.1 vCPU-hours.", "These runs were for 5 cuts of its faces together."]}}